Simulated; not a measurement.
{"formula": "CaAl2O(BO3)2", "space_group": "R-3c", "property": "point defect", "of": {"defect": "Al vacancy"}, "method": {"name": "r²SCAN supercell at one k-point, searched from several starting structures in PBEsol, corrected for its size, and set against HSE06's band edges", "program": "VASP 6.6.1, with our DFT code for the band edges and the permittivity, and pydefect 0.10.1 for the correction"}, "notes": ["Charges from +3 to −3 were calculated, in a supercell of 96 atoms whose images lie 9.6 Å apart. There, at one mean-value k-point, away from Γ, VASP relaxed 42 defect structures with PBEsol, and then, with r²SCAN, the best at each charge that the defect held. A relaxation stops, often at its first step in the second functional, once it is predicted to gain under 4 meV more in the first or 8 meV in the second, and that gain is counted. One that runs out of steps may have up to 50 meV left. The size correction (after Kumagai and Oba) uses a static permittivity of 4.1 to 6.3 by axis.", "Only the nearest neighbours are listed, so longer bonds may be left out.", "The remaining notes are on the crystal's structure and ground state.", "The gap in r²SCAN is typically 20 to 30% too narrow, by our tests."], "caution": "Some of these results are doubtful; see the notes after them.", "structure": {"cell": {"a": 4.821, "c": 46.675}, "sites": [["Ca", "6b", 0, 0, 0], ["Al", "12c", 0, 0, 0.2141], ["B", "12c", 0, 0, 0.1343], ["O", "6a", 0, 0, 0.25], ["O", "36f", 0.0316, 0.4032, 0.0314]], "relaxed_in": "r²SCAN", "starting_structure": "a calculated one from the Materials Project"}, "values": {"stable_charges": null, "transition_levels": null, "formation_energy_with_fermi_level_at_valence_band_top_eV": null, "formation_energy_with_fermi_level_in_mid_gap_eV": null}, "ground_state": {"method": "r²SCAN", "program": "our DFT code", "energy_above_hull_meV_per_atom": 20, "magnetic_order": "none"}, "notes_on_the_results": {"notes": ["The band edges are HSE06's, by our DFT code, 6.6 eV apart. Aligned by the mean electrostatic potential, HSE06's valence-band top lies 0.81 eV below r²SCAN's, and its conduction-band bottom 0.31 eV above r²SCAN's, whose gap is 5.47 eV with the supercell's settings. Unless it is said below, a deep level stays put while those edges move, so its depth changes by that edge's shift.", "The defect's levels aren't settled, since at a charge of +3, +2, +1, −1 and −2 a run didn't finish or didn't settle.", "The study goes on without counting those runs of the defect, so none of the numbers below is settled. That leaves no calculated state at a charge of +1, though one there may be stable. It may lie far lower, so any formation energy below may be far too high, and any charge beyond those that were calculated is a guess. As the Fermi level rises through the gap, the defect's charge goes from +3 to 0, then −1, then −2, then −3. (+3/0) isn't settled: at a charge of +1, a state that holds its electron may be missing. The charge of 0 may not be stable at all, since the state at a charge of +1 may lie lower. (0/−1) lies 2.22 eV above the valence-band top and 4.36 eV below the conduction-band bottom. (−1/−2) lies 4.00 eV above the valence-band top and 2.59 eV below the conduction-band bottom. (−2/−3) lies 4.05 eV above the valence-band top and 2.54 eV below the conduction-band bottom.", "At a charge of −3, one O atom nearby moves 1.0 Å away from the site, and then has 1 B at 1.33 Å, while 5 other O atoms move 0.6 to 1.0 Å away from the site. At a charge of −2, with one unpaired electron and 95% of the atoms' spin on one O, its 4 nearest O (at first 1.68 to 1.78 Å away) move by up to 0.6 Å outwards and 0.1 Å inwards. At a charge of −1, one O atom nearby moves 2.7 Å, into the empty site, and then has 1 O at 1.47 Å and 1 Al at 1.77 Å, while one other O atom moves 1.8 Å. At a charge of 0, with one unpaired electron and 68% of the atoms' spin on one O, one O atom nearby moves 1.9 Å, into the empty site, and then has 1 O at 1.34 Å, while 4 other O atoms move 1.0 to 1.6 Å. At a charge of +3, one O atom nearby moves 2.3 Å, into the empty site, and then has 2 O at 1.33 to 1.50 Å, while one other O atom moves 2.1 Å, and 4 atoms have between them formed 3 O–O bonds of 1.33 to 1.53 Å.", "Formation energy, not settled: 4.45 eV with the Fermi level in mid-gap (4.65 eV at the valence-band top and −3.96 eV at the conduction-band bottom), under the conditions of growth that favour the defect most, with a chemical potential, counted from the element at 0 K, of −6.62 eV for Al, in equilibrium with O₂ gas at 1000 K and 1 bar and solid Al₂O₃ from the Materials Project. Under the conditions that favour it least, it costs 4.95 eV more. Where the energy is below zero, the defect would form until it had moved the Fermi level. These energies put the crystal 20 meV per atom above its competing phases of other formulas, which is within the functional's error, so it is taken as level with them, which narrows the chemical potentials' range or fixes them.", "At a charge of −2 the defect can capture a hole from the valence-band top, which frees 4.00 eV. Its luminescence isn't settled, since the run at a charge of −1 with the atoms held didn't finish.", "At a charge of +3, +2, +1, −1 and −2 at least one starting structure didn't settle, or rearranged the whole cell, and is left out. At a charge of −1 or above, the vacancy's holes can bond the anions around it in many ways. So further starting structures brought those anions together, or moved one towards the empty site. The most promising new structures, if any, were also relaxed in r²SCAN, and count where it finds them clearly lower. A still lower one isn't ruled out.", "These further numbers aren't settled. By r²SCAN's own states, at +3, +2, 0, −1, −2 and −3, (+3/0) lies 0.29 eV above the valence-band top."], "on_the_method": {"known_error": "This sort of defect wasn't checked systematically, but donors' levels deeper than 0.1 eV were 0.4 eV from measured ones on average, and anion vacancies' 0.6 eV; formation energies were 0.5 eV off for Schottky and Frenkel pairs, nearly all in halides, and a like calculation of neutral oxygen vacancies was 0.8 eV off."}}, "run_times": {"this_property": ["Our DFT code, r²SCAN single point (24 atoms, 49 k-points): 8 s on 4 vCPUs (Intel Xeon 6975P-C).", "Our DFT code, HSE06 single point (24 atoms, 16 k-points): 17 s on 16 vCPUs (AMD EPYC).", "Our DFT code, r²SCAN single point with band energies (24 atoms, 100 k-points, bands at 4 k-points): 10 s on 4 vCPUs (AMD EPYC).", "Our DFT code, r²SCAN DFPT Γ-point phonons, permittivity and Born charges with their ground state (24 atoms, 49 k-points, further k-points of its own for the field's response): 34 s on 16 vCPUs (AMD EPYC).", "pydefect, finite-size charge corrections, 28 runs: 2 to 3 s each on 4 vCPUs, summing to 60 s.", "Its runs, timed or not, include those on the perfect crystal, and any on an element, but not those behind its hull of competing phases."]}}